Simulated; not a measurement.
{"formula": "LaPdF7", "space_group": "P2_1/c", "property": "band gap under pressure", "method": {"name": "r²SCAN, from cells of slightly less and more volume with the shape and atoms relaxed, at 0 K", "program": "dft", "known_error": "In our tests of r²SCAN on nine mostly stiff crystals without moments, the gap's dE/d ln V was on average 1.0 eV from the measured one and its dE/dP 7 meV per GPa, though a soft crystal's error per GPa can be many times that."}, "notes": ["The remaining notes are on the crystal's structure and ground state.", "In our tests on compounds of Rh, Ir, Pd, Pt or Au with oxygen or a halogen, the gap in r²SCAN was typically 30 to 50% narrower than HSE06's, which may itself be too wide."], "structure": {"cell": {"a": 9.208, "b": 5.572, "c": 12.336, "beta": 118.45}, "sites": [["La", "4e", 0.1903, 0.2375, 0.2635], ["Pd", "4e", 0.2736, 0.7439, 0.0421], ["F", "4e", 0.0379, 0.7432, 0.9531], ["F", "4e", 0.0379, 0.6121, 0.7291], ["F", "4e", 0.2619, 0.5674, 0.1707], ["F", "4e", 0.2796, 0.05, 0.4641], ["F", "4e", 0.2725, 0.0341, 0.1241], ["F", "4e", 0.2894, 0.5764, 0.4162], ["F", "4e", 0.4906, 0.2353, 0.3652]], "relaxed_in": "r²SCAN", "starting_structure": "a guess, made by putting other elements into another crystal's structure, and relaxing or resizing it with learned potentials"}, "values": {"gap_slope_with_pressure_meV_per_GPa": 30.2, "gap_slope_with_log_volume_eV": -1.17, "least_direct_gap_slope_with_log_volume_eV": -1.15, "hydrostatic_bulk_modulus_GPa": 38.7}, "ground_state": {"method": "r²SCAN", "program": "dft", "energy_above_hull_meV_per_atom": 0, "band_gap_eV": 2.55, "magnetic_order": "none"}, "notes_on_the_results": {"notes": ["With 2% less and more volume (steps of 0.02 in ln V), and the shape and atoms relaxed, the pressure changes by +0.79 and −0.76 GPa, which is a bulk modulus of 38.7 GPa. Each 1% of volume changes a by 0.13%, b by 0.75% and c by 0.06%, and the angles too.", "The r²SCAN gap changes by +21 meV when squeezed and by −26 meV when stretched, so dE/d ln V is −1.17 eV and dE/dP is 30.2 meV per GPa.", "The least direct gap changes by +20 meV when squeezed and by −26 meV when stretched, so its dE/d ln V is −1.15 eV and its dE/dP is 29.8 meV per GPa."]}, "run_times": {"this_property": ["r²SCAN relaxation in a fixed cell, 7 runs (36 atoms, 72 k-points): from 21 s (3 steps) to 1.7 min (5 steps) on 16 vCPUs, summing to 6.9 min.", "r²SCAN single point with band energies, 3 runs (36 atoms, 24 k-points): from 22 s (bands at 36 k-points) to 38 s (bands at 35 k-points) on 16 vCPUs (Intel Xeon), summing to 98 s.", "Together these used 2.3 vCPU-hours."]}}